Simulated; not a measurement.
{"formula": "Sr2BiAmO6", "space_group": "P2_1/c", "property": "altermagnetism and spin splitting", "method": {"name": "r²SCAN", "program": "dft", "known_error": "Its classing of a given order agreed with a second analysis for all 137 antiferromagnets in our tests, so it is as sure as the calculated order and structure."}, "notes": ["The values leave out spin–orbit coupling.", "The remaining notes are on the crystal's structure and ground state.", "Nearly all the compounds of Am from which the hull is built are copies of like elements' compounds, so a missing competing phase is likelier than usual.", "A partly filled 5f shell has several states in r²SCAN, and a calculation can end in one that is up to 0.1 eV per atom above the lowest, with another gap and another ranking of the magnetic orders. In our tests against measurement, r²SCAN bound trivalent americium too weakly, by about 0.8 eV for each Am atom, and tetravalent by 0.4. So it can make americium divalent where it really isn't.", "The moments on americium are the spins alone, without the orbital moment. In trivalent americium, the usual kind, the orbital moment cancels the spin, so americium may really have no moment.", "r²SCAN puts the filled 5f levels of americium too high and the empty ones too low, so the real gap may be much wider than r²SCAN's, as it was by 1.5 to 2 eV in our tests of three dioxides.", "With spin–orbit coupling a gap in r²SCAN is usually too narrow, so it needn't be nearer the real one than the gap without.", "r²SCAN can choose the wrong magnetic order, or give one to a crystal that really has none."], "caution": "The crystal's structure or ground state is in some doubt; see the notes after the results.", "structure": {"cell": {"a": 5.972, "b": 6.147, "c": 10.403, "beta": 125}, "sites": [["Sr", "4e", 0.2356, 0.0495, 0.7489], ["Bi", "2a", 0, 0, 0], ["Am", "2d", 0.5, 0, 0.5], ["O", "4e", 0.1593, 0.1935, 0.4478], ["O", "4e", 0.2497, 0.7133, 0.4407], ["O", "4e", 0.366, 0.0428, 0.2604]], "relaxed_in": "r²SCAN", "starting_structure": "a guess, made by putting other elements into another crystal's structure, with its cell estimated from like compounds, by learned potentials and a fit to DFT's volumes"}, "values": {"is_altermagnet": false, "largest_spin_moment_within_a_sphere_μB": 4.15, "best_other_order_less_best_altermagnet_meV_per_magnetic_atom": -19}, "ground_state": {"method": "r²SCAN", "program": "dft", "energy_above_hull_meV_per_atom": 0, "magnetic_order": "antiferromagnetic"}, "notes_on_the_results": {"notes": ["In the calculated order, spins are opposed in all of the Am–Am pairs at 5.97 Å and in half at 6.04 Å. The real crystal's pattern can be another.", "It isn't an altermagnet, since a translation takes one spin's atoms to the other's, which makes the two spins' bands the same at every k-point. Of the orders that were searched, the best altermagnet lies 19 meV per Am higher. That compares the best order of each sort on the structure and k-points of the search's rougher runs, and so leaves out what each gains by relaxing.", "The remaining notes are on the crystal's structure and ground state.", "The ground state's band edges weren't searched for again with spin–orbit coupling, so its gap with that may be too wide."]}}